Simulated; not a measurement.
{"formula": "Li4Sn3V5O16", "space_group": "P1", "property": "Bader charges", "method": {"name": "r²SCAN+U (U = 1 eV on V), with Bader's analysis of the density", "program": "our DFT code", "known_error": "In our tests on over 100 crystals, our DFT code's and VASP's mean charges of an element differed by 0.01 e in the median, and by about 0.3 e at most, in perchlorates, where our DFT code's match a calculation with all the electrons."}, "notes": ["Sites are numbered by element in the order of the structure's list, and are given only where an element's atoms differ by 0.05 e or more.", "A Bader charge is not an oxidation state: in a salt it's usually smaller, and in an alloy it also counts how the atoms share the space.", "Our own script averages the atoms' charges, and gives any maximum of the density on a bond between two like atoms of a non-metal or metalloid to those atoms.", "The values leave out spin–orbit coupling.", "The remaining notes are on the crystal's structure and ground state.", "In our tests on oxides, the gap in r²SCAN with a U missed measured ones by 0.5 eV on average, and was about as often too wide as too narrow.", "r²SCAN+U can choose the wrong magnetic order, or give one to a crystal that really has none."], "caution": "The crystal's structure or ground state is in some doubt; see the notes after the results.", "structure": {"cell": {"a": 6.006, "b": 6.053, "c": 9.565, "alpha": 89.56, "beta": 89.8, "gamma": 60.39}, "sites": [["Li", "1a", 0, 0, 0], ["Li", "1a", 0.0214, 0.9793, 0.4906], ["Li", "1a", 0.3497, 0.3, 0.5925], ["Li", "1a", 0.6931, 0.6099, 0.099], ["Sn", "1a", 0.1866, 0.6196, 0.2766], ["Sn", "1a", 0.3525, 0.8027, 0.7771], ["Sn", "1a", 0.8457, 0.8031, 0.7775], ["V", "1a", 0.2143, 0.1135, 0.2729], ["V", "1a", 0.3513, 0.2952, 0.0025], ["V", "1a", 0.6873, 0.1371, 0.2832], ["V", "1a", 0.6895, 0.6302, 0.5006], ["V", "1a", 0.8445, 0.3111, 0.7754], ["O", "1a", 0.0143, 0.9739, 0.6733], ["O", "1a", 0.0303, 0.9639, 0.1814], ["O", "1a", 0.0645, 0.4262, 0.1477], ["O", "1a", 0.1711, 0.145, 0.8887], ["O", "1a", 0.1742, 0.6515, 0.8988], ["O", "1a", 0.3448, 0.2901, 0.3901], ["O", "1a", 0.3531, 0.7991, 0.3912], ["O", "1a", 0.4873, -0.0011, 0.1568], ["O", "1a", 0.5071, 0.4267, 0.149], ["O", "1a", 0.5332, 0.9367, 0.6456], ["O", "1a", 0.5394, 0.4878, 0.6474], ["O", "1a", 0.6802, 0.6387, 0.8938], ["O", "1a", 0.6851, 0.143, 0.8903], ["O", "1a", 0.8505, 0.8062, 0.3921], ["O", "1a", 0.8707, 0.2839, 0.3797], ["O", "1a", 0.9743, 0.4891, 0.6479]], "relaxed_in": "r²SCAN+U (U = 1 eV on V)", "starting_structure": "a calculated one from the Materials Project"}, "values": {"mean_charges_e": {"Li": 0.9, "Sn": 2.51, "V": 2.01, "O": -1.32}, "charges_of_unlike_sites_e": {"V1": 2.17, "V2": 1.99, "V3": 1.94, "V4": 2.0, "V5": 1.93, "O1": -1.36, "O2": -1.32, "O3": -1.31, "O4": -1.35, "O5": -1.35, "O6": -1.3, "O7": -1.32, "O8": -1.21, "O9": -1.33, "O10": -1.34, "O11": -1.33, "O12": -1.33, "O13": -1.35, "O14": -1.33, "O15": -1.3, "O16": -1.32}, "mean_basin_volumes_Å3": {"Li": 3.0, "Sn": 9.8, "V": 8.0, "O": 13.8}}, "ground_state": {"method": "r²SCAN+U", "program": "our DFT code", "energy_above_hull_meV_per_atom": 60, "magnetic_order": "ferromagnetic", "kind_of_order_is_decided_in_this_method": false}, "notes_on_the_results": {"notes": ["The remaining notes are on the crystal's structure and ground state.", "The magnetic order is undecided, since the lowest states are too close to rank with confidence.", "The gap depends on the order: in r²SCAN+U and on the same k-points, another state, with opposed spins and no net moment, has a gap that is 0.06 eV wider."]}, "run_times": {"this_property": ["Our DFT code, r²SCAN+U single point with Bader charges (28 atoms, 144 k-points, spin-polarised): 3.4 min on 16 vCPUs (Intel Xeon)."]}}